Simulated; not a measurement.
{"formula": "YCo2Zn10", "space_group": "Fmmm", "property": "electric field gradients and quadrupole couplings", "method": {"name": "r²SCAN", "program": "dft", "known_error": "In our tests on 74 crystals, none a known magnet or with a U, 83 quadrupole couplings lay typically 10% from the measured ones, but small ones can be far off, and in four salts with nearly degenerate d orbitals Fe's Mössbauer splittings were mostly 1.6 to 3 times too large."}, "notes": ["The gradients are for atoms at rest. Vzz is the tensor's principal value of largest size. A coupling is the size of eQVzz/h, for the isotope's tabulated quadrupole moment Q (Stone, IAEA, INDC(NDS)-0833, 2021). A site's number counts its element's sites in the structure's order.", "The gradients are those of the magnetic state, whose order, uneven filling of the orbitals or slight distortion can give a site a gradient or an asymmetry that the structure's symmetry forbids. Where it makes a site's atoms differ, the largest is given. An NQR line leaves out the hyperfine field of that order, which would split it.", "The remaining notes are on the crystal's structure and ground state.", "r²SCAN puts the magnetic metals Cr, Fe and Co too low in energy beside many of their compounds, so one that has been made can seem unstable, most of all where that element is among its competing phases.", "r²SCAN can give a metal moments that are too large, or that the real one lacks, and can choose the wrong order."], "caution": "Some of these results are doubtful; see the notes after them.", "values": {"sites": {"Y": {"Vzz_1e21_V_per_m2": -5.83, "asymmetry": 0.14}, "Co": {"Vzz_1e21_V_per_m2": 2.5, "asymmetry": 0.14, "Vzz_axis": "along a (towards a neighbouring Co)", "isotope": "59Co", "quadrupole_coupling_size_MHz": 25.3, "highest_NQR_line_MHz": 5.42}, "Zn1": {"Vzz_1e21_V_per_m2": 1.82, "asymmetry": 0.56, "isotope": "67Zn", "quadrupole_coupling_size_MHz": 5.36, "highest_NQR_line_MHz": 1.53}, "Zn2": {"Vzz_1e21_V_per_m2": 3.83, "asymmetry": 0.93, "isotope": "67Zn", "quadrupole_coupling_size_MHz": 11.3, "highest_NQR_line_MHz": 3.02}, "Zn3": {"Vzz_1e21_V_per_m2": -3.24, "asymmetry": 0.65, "isotope": "67Zn", "quadrupole_coupling_size_MHz": 9.57, "highest_NQR_line_MHz": 2.68}}}, "structure": {"cell": {"a": 4.894, "b": 12.26, "c": 12.577}, "sites": [["Y", "4a", 0, 0, 0], ["Co", "8e", 0.25, 0.25, 0], ["Zn", "8d", 0.25, 0, 0.25], ["Zn", "16m", 0, 0.1128, 0.3922], ["Zn", "16m", 0, 0.1804, 0.1696]], "relaxed_in": "r²SCAN", "starting_structure": "a calculated one from the Alexandria database"}, "ground_state": {"method": "r²SCAN", "program": "dft", "energy_above_hull_meV_per_atom": 30, "magnetic_order": "ferromagnetic"}, "notes_on_the_results": {"notes": ["Among the atoms of Co, Vzz lies along 2 different directions.", "By Löwdin's projections, Co's d orbitals hold 7.97 electrons, and dxy + dx²−y² − (dxz + dyz)/2 − dz² is +0.25, with z along the axis of Vzz. These counts move charge from anions to cations, so they compare only between sites with like neighbours, and to about 0.03 electron. A positive imbalance makes Vzz more positive, but uneven p orbitals, which aren't counted, often outweigh it.", "At Y, Zn1, Zn2 and Zn3, a coarser mesh of k-points may change the gradient by up to a quarter, or by 0.04 × 10²¹ V/m² where it is small.", "Where the asymmetry is near 1, Vzz's sign and axis say little."]}, "run_times": {"this_property": ["r²SCAN single point with electric field gradients, 2 runs (13 atoms, spin-polarised): 50 s (500 k-points) and 92 s (1,215 k-points) on 16 vCPUs (AMD EPYC).", "r²SCAN single point (13 atoms, 480 k-points, spin-polarised): 51 s on 16 vCPUs (AMD EPYC).", "Together these used 51 vCPU-minutes."]}}